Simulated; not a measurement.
{"film": "amorphous In–Ga–Zn oxide (In:Ga:Zn = 1:3:6)", "defect": "one added H", "series": "Added H atoms in amorphous In–Ga–Zn oxide (In:Ga:Zn = 1:3:6), from site to site", "method": "Plane-wave PAW DFT in our DFT code, at the one k-point (¼, ¼, ¼) and at the film's own fixed lattice. r²SCAN found the structures, with the middle of a smooth cutoff at 330 eV in the searches and then at 540 eV. HSE06, DD-PBE0 and HISS are single points at those structures, at 510 eV. DD-PBE0 has 1/ε∞ = 0.288 of exact exchange, by the film's calculated ε∞, and HISS is a double range-separated hybrid. An even number of electrons was relaxed without spin, and then tested for a lower magnetic state in r²SCAN, but in the hybrids only at saddles with a narrow gap. \"HSE06, relaxed\" is no single point, but has each structure converged again in HSE06. At each charge DFT relaxed starting structures about the site, and for a full shell that stayed there a learned potential proposed more. The lowest form at the site was taken, which needn't be the lowest in the cell. Where hops were searched, it then settled, step by step, into any lower minimum that it reaches with its electrons kept, either over less than 0.2 eV or, if that minimum is no hop away, by a way no higher than its lowest hop. Values are for the settled form unless they say otherwise. H was searched throughout one sphere, of radius 3.5 Å about an O, so its forms lie at different places. At +1 it's a hydroxyl. At −1 it was searched as H⁻ on metal, and separately as a hydroxyl beside two electrons that metals trap within 4.2 Å of the H, and a level takes the lower of those in each method unless it says otherwise. That second search mostly began by drawing two metals together as the O between them made way. It had no learned potential, hops or settling, so how fast its form arises is unknown, and charge 0 wasn't started from it. A formation energy has the Fermi level at the conduction edge, counts O from ½O₂ and H from ½H₂ at rest, and has Kumagai and Oba's correction for a charge's images. A level (q/q′) is the Fermi level at which those charges tie. Levels are counted from the same method's conduction edge in the perfect cell, with its atoms at rest, so a negative one is in the gap and a positive one in the band. That edge is at Γ, from a 2×2×2 mesh. Electrons that spread over more than a quarter of the atoms are the band's, and give no value. Atoms' shares and charges, lengths and harmonic wavenumbers are r²SCAN's. A free energy adds the ideal gas and three modes for each atom that comes or goes, and no other change in the film's vibrations or edges. To see whether the glass itself had relaxed, each full shell's form was undone, with any missing O put back in the best of up to 25 holes. A form one hop away wasn't, and may include such a gain. It's the end of one of the lowest few hops, and others may end lower. In, Ga and Zn count as bonded to O within 2.65, 2.35 and 2.5 Å, and to H within 2.45, 2.2 and 2.25. A bond to O is broken or made if it passes that by 0.15 Å on both sides. Coordinates are in Å from the O, the vacant site, the H or the middle of two H.", "film's_making": "The film is modelled by 8 cubic, periodic and stoichiometric cells of 154 atoms, with no surface and no hydrogen of their own. A learned potential cooled each from a melt, at 10 K/ps from 1,900 to 700 K, at no pressure. r²SCAN relaxed the cells to zero pressure, though a cube keeps a shear stress of about 1 GPa, and aged them: it put a vacancy (neutral, and +2) or a proton at each O, or a hydride beside each metal atom, relaxed, undid that and relaxed again, and kept any form that was over 0.04 eV lower with no O–O or metal–metal bond. A wider search can still find lower ones. A sputtered or ALD film isn't made so, and its structure may differ.", "known_errors": "At 34 sites r²SCAN's search was repeated with twice the effort and another seed. Of their 60 forms, 49 kept their energy within 0.05 eV. Seven came out lower, by up to 0.4 eV (about 30% of r²SCAN's gap), and four higher, by up to 0.75. Forms in five compositions were relaxed again in cells eight times as large, in r²SCAN at the lower cutoff and with no new search. Some bare vacancies then gave their electrons to the band, and fell by 0.4 to 1.5 eV (30% of r²SCAN's gap or more), so the small cell can hold forms that a film wouldn't. They were all three neutral ones whose filled level lay within 0.3 eV of the conduction edge, three of 13 from there to 0.7, and seven of nine at +1 within 0.6, but none of 13 deeper forms. With electrons kept at the defect, 39 levels moved by 0.05 eV (root mean square; 4% of that gap), and 81 formation energies by 0.06, but 20 others, in which more than five atoms move over 0.5 Å, by 0.18 (15%). At the same structures, 16 r²SCAN levels differed in VASP by 0.04 eV, and 40 formation energies by 0.07 (root mean squares; 3 and 5% of the gap). From each method's conduction edge, 29 levels lay on average 0.57 eV higher in r²SCAN than in the RPA with G₀W₀'s edge, and 0.40 higher in HSE06 (19 and 14% of G₀W₀'s gap). DD-PBE0's and HISS's differed from the RPA's by 2 and 5% of it (root mean squares), though their gaps are 17% wider. Those tests were made before the hydroxyl was searched at −1. With about twice the starts its energy stayed within 0.05 eV at 17 of 24 sites, fell at six, by up to 0.3 eV (about 25% of r²SCAN's gap), and rose at one, by 0.4. A site then also starts from the whole cell's other minima, which lowered about one in eight, by a median of 0.3 eV and up to 1.2. Others may be missed by as much. In cells eight times as large, 20 forms with two electrons trapped beside one H were relaxed again too. Five of the nine whose filled level lay over r²SCAN's conduction edge or within 0.3 eV of it gave them to the band, but none of 11 deeper ones. With their electrons kept, their levels moved by 0.05 eV (root mean square; 3% of r²SCAN's gap). With the hydroxyl, 13 r²SCAN levels differed in VASP by 0.02 eV (2% of the gap), and 11 lay on average 0.57 eV over the RPA's, HSE06's 0.36 over, DD-PBE0's 0.04 under and HISS's 0.06 over (19, 12, 1 and 2% of G₀W₀'s gap). The correction for images puts its whole charge at the H, which by a model of two point charges lowers its level by about 0.02 eV.", "lab_check": "We found no measured thermodynamic level or formation energy of this defect in an amorphous film, so those and their trends with composition are unchecked. r²SCAN and HSE06 make H a shallow donor in crystalline ZnO, In₂O₃ and β-Ga₂O₃, as H or muonium is observed to be, while DD-PBE0 and HISS put its (+1/−1) level 0.3 eV under β-Ga₂O₃'s conduction edge. In dense amorphous InGaZnO₄ each method makes the lowest H⁺ stabler than the lowest H⁻ up to the conduction edge, in all eight cells, and in HSE06 no neutral atom was stable at any of 58 sites, as measured carriers and muons imply. A hydroxyl beside two trapped electrons, which was searched after that check, is stabler than the cell's lowest H⁺ at the edge in one of them in DD-PBE0 and HISS, and in none in r²SCAN or HSE06. With no bar set, H⁻'s filled level there (at the 50 or so sites where it stood out from the valence band) was on average 27% shallower in HSE06 than a measured state that grows with H but may be OH's, and 3 to 6% deeper in HISS and DD-PBE0. Five of hydrogen's harmonic wavenumbers in crystalline ZnO and In₂O₃ were 5.3% from measured ones in r²SCAN (root mean square, with the stretches' anharmonicity taken out), which just misses our bar of 5%. HSE06's gap of amorphous InGaZnO₄ is 21% under measured ones, and DD-PBE0's and HISS's are 8 to 9% over.", "cell": {"atoms": "In7 Ga21 Zn42 O84", "side_Å": 12.53, "film's_density_g/cm³": 5.44}, "site": "cell 1, site 138, an O that was chosen at random, apart from its cell's others", "cell's_gap_eV": {"r²SCAN": 1.19, "HSE06": 2.36, "DD-PBE0": 3.43, "HISS": 3.23, "HSE06, relaxed": 2.4}, "calculated_static_permittivity_in_the_correction": 11.7, "charges": [{"charge": "+1", "starting_structures": "53, of which 13 went to another place or bonding", "hydrogen_is": "a hydroxyl", "hydrogen": [{"nearest_O_Å": 1.02, "next_O_Å": 1.54, "between_those_O_Å": 2.56, "nearest_O's_metals": "Zn at 1.94 Å (4 O), Zn at 2.03 Å (5 O), Zn at 2.07 Å (4 O)", "Bader_charge_e": 0.62}], "from_the_chosen_site_Å": 2.71, "film's_change": {"furthest_move": "Zn by 0.75 Å", "move_over_0.5_Å": "1 Zn and 2 O", "bonds_made": "1 Zn–O"}, "atoms_within_3.5_Å_xyz": "H 0.00 0.00 0.00; O -0.85 -0.46 0.32; O 1.29 0.64 -0.53; Zn -0.05 -2.21 0.16; Zn -0.96 0.40 2.16; Zn -2.05 0.15 -1.25; Ga 1.06 2.35 0.08; O -0.45 2.36 1.21; O 1.87 -2.02 0.61; Zn 0.49 1.17 -2.54; O -0.99 0.05 -2.82; In 3.10 -0.34 -0.62; O 0.59 -0.55 3.10; O -0.21 -2.90 -1.72; O 0.26 3.06 -1.43; O -2.67 1.95 -1.06", "H's_wavenumbers_cm⁻¹": [2658, 1274, 1157], "formation_energy_eV": {"r²SCAN": -0.9, "HSE06": -0.75, "DD-PBE0": -0.33, "HISS": -0.5, "HSE06, relaxed": -0.71}, "of_which_the_images'_correction_in_r²SCAN_eV": 0.12, "to_add_for_a_free_energy_eV": {"for its H, against 0.05 bar of H₂": {"100 °C": 0.43}}}, {"charge": "0", "searched_without": "any start from the hydroxyl beside trapped electrons, which with one electron may be a form too, and the lowest", "starting_structures": "2, of which 1 gave electrons to the conduction band", "hydrogen_is": "H on metal", "hydrogen": [{"nearest_O_Å": 2.392, "its_metals": "Zn at 1.79 Å (5 O)", "Bader_charge_e": -0.05}], "from_the_chosen_site_Å": 3.46, "film's_change": {"furthest_move": "O by 0.22 Å"}, "formation_energy_eV": {"r²SCAN": 2.05, "HSE06": 2.32, "DD-PBE0": 2.34, "HISS": 2.38}}, {"charge": "−1", "searched_as": "H⁻ on metal", "starting_structures": "45, of which 15 went to another place or bonding and 8 gave electrons to the conduction band", "hydrogen_is": "H on metal", "hydrogen": [{"nearest_O_Å": 2.618, "its_metals": "Zn at 1.56 Å (3 O)", "Bader_charge_e": -0.41}], "from_the_chosen_site_Å": 2.82, "film's_change": {"furthest_move": "Zn by 0.95 Å", "move_over_0.5_Å": "2 Zn and 1 O", "bonds_broken": "3 Zn–O", "bonds_made": "1 Ga–O and 1 Zn–O"}, "atoms_within_3.5_Å_xyz": "H 0.00 0.00 0.00; Zn 0.55 1.30 -0.67; Ga 0.22 -2.37 -0.27; O -0.57 -1.76 -1.85; O 1.72 -1.94 0.63; Zn -2.28 -1.39 -0.79; O -1.32 -2.30 0.87; O -0.27 -0.19 2.82; O 2.58 1.22 -0.15; Zn 1.31 -1.07 2.32; O -2.89 0.34 -0.44; O 0.75 2.80 0.76; Zn 2.96 -0.63 0.07; O -0.50 2.35 -1.97; Ga -1.61 -1.35 2.51; Ga 2.25 1.91 1.69; O 1.33 0.59 -3.12", "H's_wavenumbers_cm⁻¹": [1759, 584, 543], "highest_filled_Kohn–Sham_level_with_over_8%_on_H,_where_near_or_over_the_valence_edge_eV": {"r²SCAN": -1.13, "HSE06": -2.06, "DD-PBE0": -3.09, "HISS": -2.84, "HSE06, relaxed": -2.1}, "formation_energy_eV": {"r²SCAN": 1.19, "HSE06": 1.04, "DD-PBE0": 0.6, "HISS": 0.73, "HSE06, relaxed": 1.0}, "of_which_the_images'_correction_in_r²SCAN_eV": 0.11, "a_lower_form_one_hop_away": {"hop": "H moves among the metals", "barrier_in_r²SCAN_eV": 0.36, "formation_energy_eV": {"r²SCAN": 0.77, "HSE06": 0.59, "DD-PBE0": 0.14, "HISS": 0.23, "HSE06, relaxed": 0.55}}, "to_add_for_a_free_energy_eV": {"for its H, against 0.05 bar of H₂": {"100 °C": 0.29}}}, {"charge": "−1", "searched_as": "a hydroxyl beside two trapped electrons", "starting_structures": "88, of which 21 gave electrons to the conduction band, 9 went to another place or bonding and 4 trapped their charge elsewhere in the film", "hydrogen_is": "a hydroxyl", "hydrogen": [{"nearest_O_Å": 1.005, "next_O_Å": 1.69, "between_those_O_Å": 2.68, "nearest_O's_metals": "Ga at 1.90 Å (4 O), Zn at 2.08 Å (4 O), Zn at 2.18 Å (4 O)", "Bader_charge_e": 0.63}], "trapped_electrons": {"of_the_highest_filled_level": "In with 4 O has 22% (and gains 0.59 e), In with 5 O has 15% (and gains 0.43 e)", "closest_of_those_metals": "In–In at 3.31 Å, against 3.94 in the perfect film"}, "from_the_chosen_site_Å": 3.27, "film's_change": {"furthest_move": "O by 1.58 Å", "move_over_0.5_Å": "1 O", "bonds_broken": "1 In–O", "bonds_made": "1 In–O and 2 Zn–O"}, "atoms_within_3.5_Å_xyz": "H 0.00 0.00 0.00; O 0.64 -0.20 -0.75; O -1.15 0.68 1.04; Ga -0.50 0.17 -2.22; Zn 2.07 1.20 -0.22; Zn -0.28 0.29 2.68; O -2.11 -0.45 -1.68; Zn 1.48 -2.20 -0.91; O 1.20 2.79 0.13; In -2.98 -0.50 0.39; O -1.94 -2.37 0.86; Ga -1.97 2.34 0.95; O 0.43 -1.55 2.77; O 2.96 0.20 1.34; O -0.82 2.03 -2.44", "H's_wavenumbers_cm⁻¹": [2969, 1223, 980], "trapped_electrons'_Kohn–Sham_level_eV": {"r²SCAN": -0.44, "HSE06": -1.04, "DD-PBE0": -1.96, "HISS": -1.47, "HSE06, relaxed": -1.09}, "formation_energy_eV": {"r²SCAN": -0.25, "HSE06": -0.48, "DD-PBE0": -0.9, "HISS": -0.65, "HSE06, relaxed": -0.5}, "of_which_the_images'_correction_in_r²SCAN_eV": -0.01, "to_add_for_a_free_energy_eV": {"for its H, against 0.05 bar of H₂": {"100 °C": 0.44}}, "relaxed_at_+1,_in_r²SCAN_at_the_lower_cutoff": {"over_the_form_given_at_+1_eV": 0.31, "film's_furthest_atom_from_its_first_place_Å": 1.34}}], "level_(+1/−1)_from_the_conduction_edge_eV": {"r²SCAN": 0.33, "HSE06": 0.14, "DD-PBE0": -0.28, "HISS": -0.07, "HSE06, relaxed": 0.11}, "that_level_with_each_form_at_−1_eV": {"searched as H⁻ on metal": {"r²SCAN": 1.04, "HSE06": 0.9, "DD-PBE0": 0.47, "HISS": 0.61, "HSE06, relaxed": 0.86}, "searched as a hydroxyl beside two trapped electrons": {"r²SCAN": 0.33, "HSE06": 0.14, "DD-PBE0": -0.28, "HISS": -0.07, "HSE06, relaxed": 0.11}}, "that_level_with_the_lower_forms_one_hop_away_eV": {"r²SCAN": 0.33, "HSE06": 0.14, "DD-PBE0": -0.28, "HISS": -0.07, "HSE06, relaxed": 0.11}, "stable_charge_at_the_conduction_edge,_before_any_hop": {"r²SCAN": "+1", "HSE06": "+1", "DD-PBE0": "−1", "HISS": "−1", "HSE06, relaxed": "+1"}, "those_methods_agree_on_it": false, "repeats": [{"method": "Exact exchange with RPA correlation in our DFT code, on r²SCAN's orbitals, with a screening cutoff of 200 eV and at the same k-point and structures. The program warns of so coarse a mesh, but in one InGaZnO₄ cell a 2×2×2 one moved a level and two barriers by under 0.01 eV (about 1% of a barrier). The gap and the edge are G₀W₀'s, on r²SCAN, with a 2×2×2 mesh and a screening cutoff of 100 eV, and the images' correction is r²SCAN's.", "cell's_gap_eV": 2.9, "level_(+1/−1)_with_the_first_form_at_−1,_from_the_conduction_edge_eV": 0.45}], "notes": ["At charge +1, the film doesn't go back once the defect is undone, but in r²SCAN stays 0.09 eV over where it began.", "At charge 0, in relaxed HSE06, the electrons lie in the conduction band, so there is no value.", "At charge 0, the program warns of gap_may_close in relaxed HSE06.", "At charge 0, relaxing in HSE06 led to another structure, with a move of 1.9 Å, so that has no value."], "note_on_the_runs": "A run of rough relaxations has up to four, with the time of all and the steps of the longest.", "run_times": ["rough r²SCAN relaxations of a search, in our DFT code, 28 runs (154 to 155 atoms): 40 to 542 s each on 8 vCPUs (AMD EPYC, Intel Xeon).", "relaxations with a learned potential, and not DFT, 2 runs (155 atoms): 5 s each on one shared H100.", "rough r²SCAN relaxations of a search, in our DFT code, 28 runs (154 to 155 atoms): 88 to 1,517 s each on 4 vCPUs (AMD EPYC, Intel Xeon).", "r²SCAN relaxation and single point, in our DFT code, 6 runs (154 to 155 atoms): 127 to 441 s each on 8 vCPUs (AMD EPYC, Intel Xeon).", "single points in HSE06, DD-PBE0, HISS, with the search for lower states, in our DFT code, 4 runs (155 atoms): 40 to 80 s each on one H100.", "HSE06 relaxation and single point, in our DFT code, 3 runs (155 atoms): 21 to 71 s each on one H100.", "r²SCAN force constants by finite differences, in our DFT code, 3 runs (155 atoms): 139 to 480 s each on 8 vCPUs (AMD EPYC, Intel Xeon).", "HSE06 relaxation and single point, in our DFT code (155 atoms): 666 s on 16 vCPUs (AMD EPYC).", "the molecule H₂ in each method, in our DFT code (2 atoms): 46 s on one H200.", "single point with r²SCAN, then GW, in our DFT code (154 atoms): 44 s on one H100.", "single point with r²SCAN, then the RPA, in our DFT code, 2 runs (155 atoms): 82 to 83 s each on one H100.", "rough r²SCAN relaxations of a search, in our DFT code (154 atoms): 11 s on one H200.", "r²SCAN relaxation and single point, in our DFT code (154 atoms): 17 s on one H200.", "single points in HSE06, DD-PBE0, HISS, with the search for lower states, in our DFT code (154 atoms): 40 s on one H200.", "HSE06 relaxation and single point, in our DFT code (154 atoms): 32 s on one H200.", "single points in r²SCAN, HSE06, DD-PBE0, HISS, with the search for lower states, in our DFT code (154 atoms): 99 s on one H200.", "single points in HSE06, with the search for lower states, in our DFT code (154 atoms): 35 s on one H200."]}